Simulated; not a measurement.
{"step": "Al(dmap)Cl* → AlCl* + dmap*", "abbreviations": {"dmap": "1-dimethylamino-2-propoxide, C5H12NO"}, "face": "NiAl(110)", "about": "Part of a network of reactions for the thermal atomic layer deposition of NiAl on itself. The slab was cut from the crystal at rev-vdW-DF2's lattice (a = 2.881 Å), and is 6.2 Å thick, with its lowest 50% of atoms held and Al and Ni outermost. In rev-vdW-DF2 it had the lowest surface energy of 8 endings of 5 low-index faces that aren't polar, each in its smallest cell, at chemical potentials midway between those of the film's equilibria with its two neighbouring solids. In rev-vdW-DF2's tests of this slab with Cl, CO and an adatom, a finer k-mesh than the energies' moved an energy of adsorption by up to 0.02 eV (1.2%), a wider cell (where the site was the same) by 0.01 eV (1.1%), and more held layers by 0.04 eV (2.9%), where the percentages are of those energies' mean size.", "method": "Plane-wave PAW DFT in our DFT code. rev-vdW-DF2 made the structures and vibrations, from starts that learned potentials proposed, and r²SCAN+rVV10, optB88-vdW and RPBE are single points on those structures. optB88-vdW is close kin to rev-vdW-DF2, so their agreement shows little, and RPBE has no dispersion, so it binds large fragments too weakly. A star marks what is adsorbed. Each fragment is alone in its cell on a clean face, where a film that grows is crowded and rough. Energies are electronic, with no zero-point energy unless they say so. The slab is Al32Ni32, with its lowest 32 atoms held, in a cell of 0.94 nm² by 25 Å, with a dipole correction. Its k-mesh is 2×2 shifted for structures and 3×3 for energies, which are extrapolated from a Gaussian smearing of 0.2 eV. Each energy had a search for lower electronic states. rev-vdW-DF2's also tested for a magnet, and the other methods have spin only where it found one. Wavenumbers are with the slab held still, so by the reduced mass the stretch of a bond to one of its atoms is too low, by up to about half where that atom is much the lighter. Reactants and products are each at their lowest found, and apart, from runs that aren't among those timed here. Atoms count as bonded within 1.22 times the sum of their covalent radii plus 0.1 Å, and hollows of different stacking aren't told apart.", "search": "The learned potential PET-MAD began 32 scans, and refined the lowest. Another learned potential climbed from 32 copies of the lowest tops. DFT tried 1 of the lowest paths, and a lower one may exist. Moves between sites and conformers are taken to be faster than the step. One calculator jumped between all these structures, which is the likely cause of any warning on its trajectory's energy.", "known_errors": ["Against 15 barriers of small molecules on Ru, Rh, Ir and NiAl, derived from measurements (three are those of functionals that match molecular beams, one of them RPBE), the mean absolute error was 0.41 eV (46% of the mean size) in rev-vdW-DF2, 0.50 (55%) in r²SCAN+rVV10, 0.35 (39%) in optB88-vdW and 0.16 (18%) in RPBE. On average rev-vdW-DF2 put the 7 from the gas 0.56 eV (77%) too low, the 5 splittings on the surface 0.29 eV (31%) too low and the 3 recombinations 0.28 eV (22%) too high. In rev-vdW-DF2, 29 differences between them of over 0.2 eV (0.87 on average) were 58% off, and 86% had the right sign. So rev-vdW-DF2 missed our pass mark (0.2 eV and 25%, with differences under 50% off and 85% right in sign). RPBE met it. Trends between faces are barely tested. No measured case had a halogen, a precursor or a large ligand, or was on Mo or a silicide.", "In all 26 whole reactions that were checked against tabulated enthalpies (of metal halides, carbonyls and RuO₄), all four methods put the way from the gaseous precursor to the film too far uphill, by a mean 1.6 to 1.9 eV a molecule (47% to 57% of the mean size). Their spread doesn't show this error, and how it's shared among the steps is unknown.", "A random 162 steps were searched again on PET-MAD alone, about three times as hard and from another seed. In rev-vdW-DF2 its top was over 0.1 eV lower (about 14% of a typical barrier) in 24, and that much higher in 11. Only 10 of the lower ones were converged saddles that lead to the products, and those were at most 0.5 eV lower.", "As a test of the program alone, VASP made r²SCAN+rVV10 single points on the same structures for 1099 steps of smaller fragments without spin. Its barriers differed from our DFT code's by a mean 0.004 eV (0.6% of their mean size), and by at most 0.03."], "outcome": "The top is a saddle that was converged on DFT's forces, with a negative curvature along its mode. DFT relaxations from its two sides gave the structures before and after it. Those could stop at 0.05 eV/Å, so either may be a shelf and no true minimum. It's the highest point of a path of several stages, not all of which DFT followed.", "top_above_the_reactants_eV": {"rev-vdW-DF2": 1.21, "r²SCAN+rVV10": 1.36, "optB88-vdW": 1.19, "RPBE": 1.39, "range": "0.20 eV, 16% of their mean size (0.17 eV without RPBE)"}, "reaction_energy_eV": {"rev-vdW-DF2": 1.05, "r²SCAN+rVV10": 1.08, "optB88-vdW": 1.08, "RPBE": 1.16, "range": "0.11 eV, 10% of their mean size (0.03 eV without RPBE)", "signs": "agree"}, "rates": {"about": "By transition-state theory, at kT/h over the highest in free energy of the top and the two sides, with no tunnelling, diffusion or count of equivalent paths. Where two fragments meet, a constant is per site, and is to be multiplied by both coverages. The adsorbate's atoms vibrate harmonically on a rigid slab, with imaginary modes and those under 50 cm⁻¹ raised to that, which understates the entropy of what is loosely bound.", "°C": [200, 300, 400], "forward": {"rev-vdW-DF2_zero_point_change_to_the_top_eV": -0.04, "rev-vdW-DF2_prefactor_over_the_top_at_300_°C_per_s": "7.2e+12", "log10_rate_constant_per_s": {"rev-vdW-DF2": [0.4, 2.6, 4.2], "r²SCAN+rVV10": [-1.2, 1.3, 3.1], "optB88-vdW": [0.6, 2.8, 4.3], "RPBE": [-1.6, 1.0, 2.8], "range": [2.2, 1.8, 1.5], "range_without_RPBE": [1.8, 1.5, 1.2]}}, "backward": {"rev-vdW-DF2_zero_point_change_to_the_top_eV": -0.01, "rev-vdW-DF2_prefactor_over_the_top_at_300_°C_per_s": "1.9e+12", "log10_rate_constant_per_s": {"rev-vdW-DF2": [10.6, 10.9, 11.1], "r²SCAN+rVV10": [9.4, 9.9, 10.3], "optB88-vdW": [11.1, 11.4, 11.5], "RPBE": [9.9, 10.3, 10.6], "range": [1.7, 1.5, 1.2], "range_without_RPBE": [1.7, 1.5, 1.2]}}}, "in_rev-vdW-DF2": {"apart": {"Al(dmap)Cl*": "Al to 2 Al and 1 Ni; O to 1 Al", "AlCl*": "Al to 2 Al and 2 Ni", "dmap*": "O to 2 Al and 1 Ni; N to 1 Al"}, "along_the_path": {"before": {"eV_against_the_top_on_the_structures_mesh": -0.95, "parting_Al1–O8_Å": 1.83, "bonded": "Al to 2 Al and 2 Ni; O to 1 Al; N to 1 Al"}, "top": {"eV_against_the_top_on_the_structures_mesh": 0.0, "parting_Al1–O8_Å": 2.98, "bonded": "Al to 2 Al and 2 Ni; O to 2 Al; N to 1 Al"}, "after": {"eV_against_the_top_on_the_structures_mesh": -0.04, "parting_Al1–O8_Å": 3.36, "bonded": "Al to 2 Al and 2 Ni; O to 2 Al and 1 Ni; N to 1 Al"}}, "at_the_top": {"bonds_to_the_slab_Å": {"Al1–Ni(s)": [2.31, 2.36], "Al1–Al(s)": [2.67, 2.9], "O8–Al(s)": [1.93, 1.98], "N12–Al(s)": [2.29]}, "own_bonds_Å": {"C2–C6": 1.51, "C6–O8": 1.46, "C6–C9": 1.52, "C9–N12": 1.49, "N12–C13": 1.48, "N12–C17": 1.48, "Al1–Cl21": 2.15}, "bader_charge_e": -0.42, "bader_charges_e": {"Al1": 1.38, "C2": 0.01, "C6": 0.44, "O8": -1.41, "C9": 0.29, "N12": -1.07, "C13": 0.28, "C17": 0.29, "Cl21": -0.83}, "work_function_eV": {"clean": 4.89, "with_it": 3.71}, "d_band_centre_of_the_bonded_atoms_when_clean_eV": -1.53, "largest_move_of_a_slab_atom_Å": 0.67, "wavenumbers_cm-1": "90i 50 59 60 85 105 140 151 160 173 182 191 200 240 256 267 313 338 418 456 474 498 511 545 816 825 902 914 987 996 1040 1071 1077 1118 1156 1177 1223 1260 1293 1316 1359 1366 1389 1415 1418 1422 1432 1440 1441 1444 1447 2887 2901 2905 2920 2932 2992 2994 2999 3007 3014 3023 3028", "structure_Å": "Al1 0.00 0.00 1.70; C2 2.83 -2.19 3.41; H3 1.78 -1.99 3.64; H4 3.34 -2.46 4.35; H5 2.89 -3.06 2.73; C6 3.51 -0.99 2.79; H7 4.58 -1.23 2.58; O8 2.91 -0.63 1.51; C9 3.40 0.27 3.62; H10 3.92 0.16 4.59; H11 2.33 0.46 3.83; N12 3.94 1.44 2.87; C13 5.39 1.56 3.13; H14 5.81 2.41 2.57; H15 5.58 1.71 4.20; H16 5.91 0.65 2.78; C17 3.27 2.68 3.33; H18 3.67 3.54 2.77; H19 2.19 2.61 3.14; H20 3.44 2.83 4.41; Cl21 -0.29 0.14 3.83; Al(s) -1.60 1.10 -0.12; Al(s) 1.92 -1.40 0.05; Ni(s) 0.99 1.08 -0.14; Ni(s) -0.60 -1.30 -0.11; Al(s) 3.49 1.06 0.66"}}, "run_times": ["a search for a fragment's poses with the learned potential PET-MAD (85 atoms): 785 s on 16 vCPUs (AMD EPYC).", "a search for a step's saddles with the learned potential PET-MAD (85 atoms): 2,122 s on 16 vCPUs (AMD EPYC).", "rev-vdW-DF2 search for a saddle and its ends in our DFT code, with the learned potential PET-MAD choosing the steps (85 atoms): 334 s on 16 vCPUs (AMD EPYC).", "rev-vdW-DF2 relaxation of a slab in our DFT code (64 atoms): 23 s on 16 vCPUs (AMD EPYC).", "rev-vdW-DF2 single point on a slab in our DFT code, with a search for lower electronic states, 3 runs (64 to 85 atoms): 12 to 249 s each on 16 vCPUs (AMD EPYC).", "r²SCAN+rVV10 single point on a slab in our DFT code, with a search for lower electronic states, 2 runs (64 to 85 atoms): 68 to 151 s each on 16 vCPUs (AMD EPYC, Intel Xeon).", "optB88-vdW single point on a slab in our DFT code, with a search for lower electronic states, 2 runs (64 to 85 atoms): 25 to 50 s each on 16 vCPUs (AMD EPYC).", "RPBE single point on a slab in our DFT code, with a search for lower electronic states, 2 runs (64 to 85 atoms): 17 to 36 s each on 16 vCPUs (AMD EPYC).", "searches for saddles and their ends with a learned potential, and not DFT (85 atoms): 21 s on one shared H100.", "rev-vdW-DF2 force constants of an adsorbate by finite differences in our DFT code, 4 runs (85 atoms): 408 to 641 s each on 16 vCPUs (AMD EPYC)."]}